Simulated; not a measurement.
{"formula": "BaSO4", "space_group": "Pnma", "property": "point defect", "of": {"defect": "interstitial Li"}, "method": {"name": "HSE06 supercell at one k-point, with the atoms held where r²SCAN left them after a search in PBEsol, and corrected for its size", "program": "VASP 6.6.1, with our DFT code for the band gap and the permittivities, and pydefect 0.10.1 for the correction", "known_error": "This sort of defect wasn't checked systematically, but donors' levels deeper than 0.1 eV were 0.3 eV from measured ones on average, and anion vacancies' 0.5 eV."}, "notes": ["Charges from +1 to −3 were calculated, in a supercell of 96 atoms whose images lie 11.4 Å apart. There, at one mean-value k-point, away from Γ, VASP relaxed eleven defect structures with PBEsol, and then, with r²SCAN, the best at each charge that the defect held. A relaxation stops, often at its first step in the second functional, once it is predicted to gain under 4 meV more in the first or 8 meV in the second, and that gain is counted. One that runs out of steps may have up to 50 meV left. The size correction (after Kumagai and Oba) uses a static permittivity of 8.5 to 16.0 by axis.", "A charge more negative than 0 would be unusual for this defect, and isn't counted.", "Only its likeliest places were calculated, so a lower one may have been missed. Only the nearest neighbours are listed, so longer bonds may be left out.", "The remaining notes are on the crystal's structure and ground state.", "The gap in r²SCAN is typically 20 to 30% too narrow, by our tests."], "caution": "Some of these results are doubtful; see the notes after them.", "structure": {"cell": {"a": 8.905, "b": 5.454, "c": 7.177}, "sites": [["Ba", "4c", 0.1845, 0.25, 0.1578], ["S", "4c", 0.0635, 0.25, 0.6906], ["O", "4c", 0.1851, 0.25, 0.5502], ["O", "4c", 0.4135, 0.25, 0.8941], ["O", "8d", 0.0807, 0.0291, 0.8115]], "relaxed_in": "r²SCAN", "starting_structure": "a measured one from the Crystallography Open Database"}, "values": {"host_band_gap_eV": 8.12, "stable_charges": [1], "further_charges_may_be_stable": true, "transition_levels": []}, "ground_state": {"method": "r²SCAN", "program": "our DFT code", "energy_above_hull_meV_per_atom": 0, "magnetic_order": "none"}, "notes_on_the_results": {"notes": ["VASP then ran HSE06 on five of the defect's structures and on the perfect cell, with the atoms held. Those are the states that were stable in r²SCAN or might become so, and the hybrid hasn't tested any other charge. The valence-band top is the perfect cell's highest level, moved by r²SCAN's step from its k-point to the true top, and the gap of 8.1 eV is HSE06's by our DFT code.", "The study in r²SCAN has these doubts. At a charge of −1, but for the move of the conduction-band bottom to HSE06's, electrons are bound hardly more deeply than in the perfect crystal, if at all, and may lie on the host. So that charge isn't counted. Whether a charge more negative than +1 is stable isn't known, since that turns on an energy that this method can't give. The hybrid ran only on its structures, so a level beside a charge of −1 isn't settled here either.", "As the Fermi level rises through the gap, the defect's charge seems to go from +1 to −1, then −3. (+1/−1) isn't settled, and came out 5.88 eV above the valence-band top and 2.24 eV below the conduction-band bottom. It takes more than one electron at once (negative U), and there the charge 0 lies 0.92 eV higher. (−1/−3) isn't settled, and came out 6.20 eV above the valence-band top and 1.92 eV below the conduction-band bottom. It takes more than one electron at once (negative U), and there the charge −2 lies 0.69 eV higher.", "Counting from the valence-band top, the study from r²SCAN's energies, in the same gap, has (+1/−1) at 5.67 eV; (−1/−3) at 6.12 eV. Not all of that study's levels are settled.", "At a charge of +1, it has 4 O at 1.85 to 2.15 Å. At a charge of −1, it has 4 O at 1.85 to 2.05 Å, and one O atom has moved 1.0 Å towards it. At a charge of −3, it has 3 O at 1.73 to 1.94 Å, and 4 O atoms have moved 0.8 to 1.0 Å off their sites.", "At a charge of −1, HSE06 leaves a force of 0.9 eV/Å, net of any in the perfect cell, on an atom, so that state might gain up to some tenths of an eV by relaxing.", "At a charge of −1 or −3 the defect has more electrons than its kind usually holds. The extra electrons may be trapped on the host's atoms beside it, and no run shows whether they would be lower if trapped far away.", "HSE06 often makes so wide a gap too narrow, by a few tenths of an eV or, in the widest, by over 2 eV, so levels may lie further from one edge or both than is given, and one just inside the true gap may be missed.", "The remaining notes are on the crystal's structure and ground state.", "Learned potentials relaxed some other structures of this formula and put them higher, and DFT didn't calculate them, so one may still be lower."]}, "run_times": {"this_property": ["Our DFT code, r²SCAN single point (24 atoms, 36 k-points): 12 s on 4 vCPUs (AMD EPYC).", "Our DFT code, HSE06 single point with band energies (24 atoms, 16 k-points, bands at 2 k-points): 74 s on 16 vCPUs (AMD EPYC).", "Our DFT code, r²SCAN single point with band energies (24 atoms, 64 k-points, bands at 4 k-points): 21 s on 4 vCPUs (AMD EPYC).", "Our DFT code, r²SCAN DFPT Γ-point phonons, permittivity and Born charges with their ground state (24 atoms, 36 k-points, further k-points of its own for the field's response): 50 s on 16 vCPUs (AMD EPYC).", "pydefect, finite-size charge corrections, 17 runs: 2 to 3 s each on 4 vCPUs, summing to 38 s.", "Its runs, timed or not, include those on the perfect crystal, and the semilocal search for the defect's structures."]}}